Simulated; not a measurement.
{"formula": "AgGaGeS4", "space_group": "I-4", "property": "point defect", "of": {"defect": "interstitial H"}, "method": {"name": "HSE06 supercell at one k-point, with the atoms held where r²SCAN left them after a search in PBEsol, and corrected for its size", "program": "VASP 6.6.1, with our DFT code for the band gap and the permittivities, and pydefect 0.10.1 for the correction"}, "notes": ["Charges from +1 to −1 were calculated, in a supercell of 56 atoms whose images lie 11.5 Å apart. There, at one mean-value k-point, away from Γ, VASP relaxed eleven defect structures with PBEsol, and then, with r²SCAN, the best at each charge that the defect held. A relaxation stops, often at its first step in the second functional, once it is predicted to gain under 4 meV more in the first or 8 meV in the second, and that gain is counted. One that runs out of steps may have up to 50 meV left. The size correction (after Kumagai and Oba) uses a static permittivity of 8.4 to 8.8 by axis.", "Only its likeliest places were calculated, so a lower one may have been missed. Only the nearest neighbours are listed, so longer bonds may be left out.", "The remaining notes are on the crystal's structure and ground state.", "r²SCAN puts Cu's and Ag's filled d levels too high, so such a compound's gap is typically 0.6 to 1.1 eV too narrow, and can close."], "caution": "Some of these results are doubtful; see the notes after them.", "values": {"host_band_gap_eV": 3.07, "stable_charges": [1, -1], "transition_levels": [{"charges": "+1/-1", "above_valence_band_eV": 1.97, "below_conduction_band_eV": 1.1}]}, "structure": {"cell": {"a": 5.737, "c": 9.675}, "sites": [["Ag", "2a", 0, 0, 0], ["Ga", "2b", 0, 0, 0.5], ["Ge", "2c", 0, 0.5, 0.25], ["S", "8g", 0.2187, 0.2435, 0.3646]], "relaxed_in": "r²SCAN", "starting_structure": "a calculated one from the Alexandria database"}, "ground_state": {"method": "r²SCAN", "program": "our DFT code", "energy_above_hull_meV_per_atom": 0, "magnetic_order": "none"}, "notes_on_the_results": {"notes": ["VASP then ran HSE06 on three of the defect's structures and on the perfect cell, with the atoms held. Those are the states that were stable in r²SCAN or might become so, and the hybrid hasn't tested any other charge. The valence-band top is the perfect cell's highest level, moved by r²SCAN's step from its k-point to the true top, and the gap of 3.1 eV is HSE06's by our DFT code.", "As the Fermi level rises through the gap, the defect's charge goes from +1 to −1. (+1/−1) lies 1.97 eV above the valence-band top and 1.10 eV below the conduction-band bottom. It takes more than one electron at once (negative U), and there the charge 0 lies 0.30 eV higher.", "Counting from the valence-band top, the study from r²SCAN's energies, in the same gap, has (+1/−1) at 1.89 eV.", "At a charge of +1, it has 1 S at 1.33 Å. At a charge of −1, it has 1 S at 1.35 Å.", "HSE06 often makes so wide a gap too narrow, by a few tenths of an eV or, in the widest, by over 2 eV, so levels may lie further from one edge or both than is given, and one just inside the true gap may be missed.", "The remaining notes are on the crystal's structure and ground state.", "Learned potentials relaxed some other structures of this formula and put them higher, and DFT didn't calculate them, so one may still be lower."], "on_the_method": {"known_error": "This sort of defect wasn't checked systematically, but donors' levels deeper than 0.1 eV were 0.3 eV from measured ones on average, and anion vacancies' 0.5 eV."}}, "run_times": {"this_property": ["Our DFT code, r²SCAN single point (7 atoms, 4×4×4 k-mesh): 5 s on 4 vCPUs (AMD EPYC).", "Our DFT code, HSE06 single point with band energies (7 atoms, 4×4×4 k-mesh, bands at 3 k-points): 47 s on 16 vCPUs (AMD EPYC).", "Our DFT code, r²SCAN single point with band energies (7 atoms, 5×5×5 k-mesh, bands at 4 k-points): 8 s on 4 vCPUs (AMD EPYC).", "Our DFT code, r²SCAN DFPT Γ-point phonons, permittivity and Born charges with their ground state (7 atoms, 5×5×5 k-mesh, further k-points of its own for the field's response): 24 s on 16 vCPUs (AMD EPYC).", "pydefect, finite-size charge corrections, 13 runs: 2 to 4 s each on 4 vCPUs, summing to 37 s.", "Its runs, timed or not, include those on the perfect crystal, and the semilocal search for the defect's structures."]}}